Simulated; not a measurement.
{"formula": "ScPt3In2", "space_group": "Cmmm", "property": "optical response and colour of a metal", "method": {"name": "r²SCAN", "program": "dft", "known_error": "In our tests on 21 metals, its reflectance near 633 nm missed the measured one by 4 percentage points in the median, but by 19 to 28 in copper, TiN and AuAl₂, and in an earlier test by 38 in VN."}, "notes": ["The spectrum is that of independent particles, without local fields or spin–orbit coupling. The free electrons' damping isn't calculated, but taken as 0.1 eV. The transitions between bands are smeared by 0.1 eV, and their lifetimes, which would smooth peaks and dips, are left out.", "A reflectance is a flat surface's at normal incidence, and the colour is that of its mirror reflection in daylight. They and ε are means over polarisations. The film is free-standing and has that mean ε, and the sunlight is AM1.5G. The sphere is far smaller than the wavelength, and a value for a range is a mean over photon energy.", "The lowest plasmon is taken as the first energy at which ε₁ rises through zero with an ε₂ under 2, or under 5 if that zero is sharp. The strongest peak of energy loss can lie far higher. Over 8 eV ε₁ often grazes zero, so the plasmon can be many eV wide, and another zero could have counted. Its energy hasn't been tested against measurement."], "structure": {"cell": {"a": 4.864, "b": 14.685, "c": 5.929}, "sites": [["Sc", "4i", 0, 0.164, 0], ["Pt", "4k", 0, 0, 0.2537], ["Pt", "8n", 0, 0.3269, 0.2464], ["In", "2b", 0.5, 0, 0], ["In", "2c", 0.5, 0, 0.5], ["In", "4j", 0, 0.1661, 0.5]], "relaxed_in": "r²SCAN", "starting_structure": "a calculated one from the Alexandria database"}, "values": {"unscreened_plasma_energy_of_free_electrons_eV": 4.18, "least_unscreened_plasma_energy_over_polarisations_eV": 2.24, "polarisation_of_plasmon_and_onset": "along a", "lowest_plasmon_eV": 12.4, "interband_onset_eV": null, "reflectance_percent": {"450 nm": 51, "550 nm": 57, "633 nm": 57, "650 nm": 57}, "permittivity_at_633_nm": {"ε1": -0.67, "ε2": 22}, "interband_ε2": {"0.5 eV": 103, "0.75 eV": 43, "1 eV": 27, "1.25 eV": 21, "1.5 eV": 24, "2 eV": 22, "3 eV": 13, "5 eV": 10}, "plasmonic_quality_−ε1/ε2_at_633_nm": 0.03, "colour_CIELAB": {"L*": 80, "a*": -1, "b*": 5, "C*": 5}, "sunlight_absorbed_by_an_opaque_piece_percent": 40, "daylight_through_a_10_nm_film_percent": 22, "width_of_hyperbolic_range_eV": 0.0, "absorption_of_a_small_sphere_in_water_um2_per_um3": {"400 to 700 nm": 16, "700 to 1350 nm": 5.0}, "mean_interband_ε2_from_800_to_2500_nm": 37}, "ground_state": {"method": "r²SCAN", "program": "dft", "energy_above_hull_meV_per_atom": 83, "magnetic_order": "none"}, "notes_on_the_results": {"notes": ["The free electrons' plasma energy is 4.18 eV (5.8 along a, 3.7 along b and 2.2 along c). The plasmon is given for light polarised along a, where the crystal conducts best. With the transitions between bands, the lowest plasmon lies at 12.40 eV, where that polarisation's ε₁ rises through zero and ε₂, with the free electrons' part, is 1.5.", "For light polarised along a, the ε₂ of the transitions between bands is already over 1 at 0.3 eV, the lowest energy that is looked at, so no onset is given. A clear window, in which it stays under 1 just above the plasmon, is looked for only where the plasmon lies under 5 eV.", "At 633 nm, by axis, ε is −3.3 + 21i along a, −4.7 + 22i along b and 6.0 + 24i along c. Depending on the polarisation, it reflects 58% along a, 59% along b and 53% along c, a contrast of 6 points.", "The absorption of a small sphere of it in water has no strong, clear peak between 0.5 and 5 eV, but rises to 49 μm² per μm³ by 5 eV. The sphere's plasmon needs ε₁ near −3.5 and a small ε₂.", "From 2.70 eV to 5.00 eV, ε₁ is negative for one polarisation and positive for another, and that is the widest of several such stretches. But to count as hyperbolic it has to be larger in size than ε₂ in both, and no such range is 0.05 eV wide. Within that stretch it comes nearest at 4.64 eV, where ε is −1.3 + 8.9i along a, −0.13 + 8.7i along b and 2.5 + 11i along c."]}, "run_times": {"this_property": ["r²SCAN single point with independent-particle optics (12 atoms, 270 k-points, 135-point k-mesh for the optics, 196 bands, k·p interpolation between the k-points): 87 s on 4 vCPUs (AMD EPYC)."]}}